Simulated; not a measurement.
{"formula": "CsPb2Br5", "space_group": "I4/mcm", "property": "relaxed structure and ground state", "method": {"name": "r²SCAN", "program": "ABINIT 10.8.3", "in_general": "The crystal is relaxed with density functional theory in ABINIT, a plane-wave PAW code, using r²SCAN, a meta-GGA functional, with spin. DFT starts from a learned potential's guess (PET-MAD or PET-OMat) where that lies near the starting structure, and from the starting structure too where the guess goes far. A few collinear magnetic orders are tried wherever a moment survives, and the relaxation keeps the starting symmetry unless such an order lowers it. All this is at 0 K, for perfectly ordered crystals, without zero-point energy, spin–orbit coupling, a Hubbard U or long-range dispersion forces. ABINIT's PAW files are the JTH set, which was made with PBE.", "caveats": ["Spin–orbit coupling, which is left out, may narrow this gap. In our tests on 186 insulators with lead, pooled over methods from PBE and r²SCAN to hybrids and G₀W₀, it took 0.3 eV off the gap in the median, and up to 1.4."]}, "values": {"volume_Å3_per_atom": 35.38, "density_g_per_cm3": 5.55, "formation_energy_eV_per_atom": -1.35, "band_gap_eV": 3.47, "least_direct_gap_eV": 3.65, "magnetic_order": "none"}, "structure": {"cell": {"a": 8.531, "c": 15.559}, "sites": [["Cs", "4a", 0, 0, 0.25], ["Pb", "8h", 0.1678, 0.6678, 0], ["Br", "4c", 0, 0, 0], ["Br", "16l", 0.1537, 0.6537, 0.3733]], "relaxed_in": "r²SCAN", "starting_structure": "a calculated one from the Materials Project", "before_relaxation": {"space_group": "I4/mcm", "cell": {"a": 8.537, "c": 15.586}, "sites": [["Cs", "4a", 0, 0, 0.25], ["Pb", "8h", 0.1674, 0.6674, 0], ["Br", "4c", 0, 0, 0], ["Br", "16l", 0.1538, 0.6538, 0.3736]]}}, "notes_on_the_results": {"notes": ["Relaxed CsPb₂Br₅: space group I4/mcm, 16 atoms in the primitive cell, 35.38 Å³ per atom, 5.55 g/cm³", "Neighbours: Cs has 10 Br (8 at 3.76 and 2 at 3.89 Å). Pb has 8 Br (2 at 2.92, 2 at 3.17 and 4 at 3.38 Å). Br1 has 4 Pb at 3.17 Å and 2 Cs at 3.89 Å. Br2 has 3 Pb (1 at 2.92 and 2 at 3.38 Å) and 2 Cs at 3.76 Å.", "Formation energy: −1.350 eV per atom, from bcc Cs (space group Im-3m), fcc Pb (space group Fm-3m) and solid Br₂ (space group Cmce).", "Magnetism: no moments survive from a start with parallel spins.", "Band gap (r²SCAN): 3.47 eV, indirect, from a point near k = (0.5, 0, 0.03) to the zone-boundary point k = (0, 0, 1). The least direct gap is 3.65 eV, at the zone-boundary point k = (0, 0, 1). Spin–orbit coupling, which is left out, may narrow this gap. In our tests on 186 insulators with lead, pooled over methods from PBE and r²SCAN to hybrids and G₀W₀, it took 0.3 eV off the gap in the median, and up to 1.4. Here k is in the reciprocal axes of the conventional cell."]}, "run_times": {"this_calculation": ["The learned potential PET-MAD, first guess at the structure, which DFT may not use (16 atoms): 8 s on 4 vCPUs (AMD EPYC).", "ABINIT, r²SCAN single point (16 atoms, 16 k-points, spin-polarised, light settings): 9.2 min on 16 vCPUs (AMD EPYC).", "The learned potential PET-OMat, finite-difference Hessian to precondition DFT's relaxation, 2 runs (16 atoms): 9 to 13 s each on 4 vCPUs.", "ABINIT, r²SCAN relaxation, 2 runs (16 atoms, 3 steps): 22 min (36 k-points) and 23 min (16 k-points) on 16 vCPUs (AMD EPYC).", "ABINIT, r²SCAN single point with band energies (16 atoms, 16 k-points, bands at 69 k-points): 19 min on 16 vCPUs (AMD EPYC).", "Together these used 19 vCPU-hours."]}}